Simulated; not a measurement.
{"formula": "WP2", "space_group": "C2/m", "property": "plasma frequency and Fermi velocity", "method": {"name": "r²SCAN", "program": "The DFT code and BoltzTraP2 26.3.1", "known_error": "In our tests on 28 metals, its plasma frequencies missed the measured ones by 13% in the median and were mostly too high, most of all in the magnets Fe and FeSn, at 1.7 and 2.6 times the measured."}, "notes": ["BoltzTraP2 interpolated the bands from 663 irreducible k-points. The sums over the Fermi surface are at 300 K, without spin–orbit coupling. The plasma frequency is Drude's, unscreened. All electrons are taken to have one mean free path λ, which isn't calculated. Correlations that make electrons heavier are left out.", "The remaining notes are on the crystal's structure and ground state.", "A real form can lie above another if it is made at high pressure or temperature. DFT can also misrank two forms, as r²SCAN puts rutile above anatase, and hcp Co above bcc."], "values": {"plasma_frequency_eV": 2.83, "rms_fermi_velocity_1e5_m_per_s": 4.27, "resistivity_times_mean_free_path_1e-16_ohm_m2": 27.5, "lowest_plasma_frequency_eV": 2.1, "highest_plasma_frequency_eV": 3.89, "resistivity_times_mean_free_path_along_best_axis_1e-16_ohm_m2": 15.9, "resistivity_times_mean_free_path_along_worst_axis_1e-16_ohm_m2": 44.2}, "structure": {"cell": {"a": 8.483, "b": 3.19, "c": 7.476, "beta": 119.28}, "sites": [["W", "4i", 0.158, 0, 0.2067], ["P", "4i", 0.1385, 0, 0.5252], ["P", "4i", 0.4, 0, 0.0991]], "relaxed_in": "r²SCAN", "starting_structure": "a measured one from the Crystallography Open Database"}, "ground_state": {"method": "r²SCAN", "program": "dft", "energy_above_hull_meV_per_atom": 36, "magnetic_order": "none"}, "notes_on_the_results": {"notes": ["The plasma frequency is 3.89 eV at 11° from the normal to the ab plane, 2.14 along b and 2.10 at 11° from a, with a root mean square of 2.83. On their own k-mesh, these sums have 0.25 states per eV and atom at the Fermi level.", "The resistivity times λ is 15.9 × 10⁻¹⁶ Ω m² at 14° from c, 42.5 along b and 44.2 at 14° from the normal to the bc plane, with a harmonic mean of 27.5.", "The remaining notes are on the crystal's structure and ground state.", "The crystal lies 36 meV per atom above another structure of this formula, one from our own calculations in space group P-6m2."]}, "run_times": {"this_property": ["r²SCAN single point with band energies (6 atoms, 480 k-points, bands at 224 k-points): 16 s on 4 vCPUs (AMD EPYC).", "r²SCAN single point with band energies, 2 runs (6 atoms, 480 k-points): 6 s (bands at 320 k-points) and 10 s (bands at 663 k-points) on 16 vCPUs (AMD EPYC).", "BoltzTraP2, band interpolation and Boltzmann transport, 2 runs (6 atoms, 2 bands): 4 s (224 irreducible k-points) and 4 s (663 irreducible k-points) on 4 vCPUs (Intel Xeon).", "Together these used 5.9 vCPU-minutes."]}}